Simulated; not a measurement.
{"formula": "Cu2ZnGeS4", "space_group": "I-4", "property": "point defect", "of": {"defect": "interstitial H"}, "method": {"name": "r²SCAN supercell at one k-point, searched from several starting structures in PBEsol, corrected for its size, and set against HSE06's band edges", "program": "VASP 6.6.1, with our DFT code for the band edges and the permittivity, and pydefect 0.10.1 for the correction", "known_error": "This sort of defect wasn't checked systematically, but donors' levels deeper than 0.1 eV were 0.4 eV from measured ones on average, and anion vacancies' 0.6 eV; formation energies were 0.5 eV off for Schottky and Frenkel pairs, nearly all in halides, and a like calculation of neutral oxygen vacancies was 0.8 eV off."}, "notes": ["Charges from +1 to −1 were calculated, in a supercell of 48 atoms whose images lie 9.9 Å apart. There, at one mean-value k-point, away from Γ, VASP relaxed eleven defect structures with PBEsol, and then, with r²SCAN, the best at each charge that the defect held. A relaxation stops, often at its first step in the second functional, once it is predicted to gain under 4 meV more in the first or 8 meV in the second, and that gain is counted. One that runs out of steps may have up to 50 meV left. The size correction (after Kumagai and Oba) uses a static permittivity of 10.3 to 10.7 by axis.", "H₂ is taken as no richer than at 1000 K and 1 bar, and all else is at 0 K. Steam and hydrogen's other gaseous compounds are counted only as solids at 0 K, so in a crystal that hydrogen reduces easily the true formation energy is higher.", "Only its likeliest places were calculated, so a lower one may have been missed. Only the nearest neighbours are listed, so longer bonds may be left out.", "The remaining notes are on the crystal's structure and ground state.", "r²SCAN puts Cu's and Ag's filled d levels too high, so such a compound's gap is typically 0.6 to 1.1 eV too narrow, and can close."], "caution": "Some of these results are doubtful; see the notes after them.", "values": {"host_band_gap_eV": 1.9, "stable_charges": [1, -1], "transition_levels": [{"charges": "+1/-1", "above_valence_band_eV": 1.2, "below_conduction_band_eV": 0.7}], "formation_energy_with_fermi_level_at_valence_band_top_eV": {"+1": 0.91, "0": 2.54, "-1": 3.31}, "formation_energy_with_fermi_level_in_mid_gap_eV": 1.86, "growth_for_these_energies": {"favours_the_defect": "most", "chemical_potentials_from_elements_at_0_K_eV": {"H": -0.71}, "in_equilibrium_with": ["H₂ gas at 1000 K and 1 bar"]}}, "structure": {"cell": {"a": 5.308, "c": 10.526}, "sites": [["Cu", "2a", 0, 0, 0], ["Cu", "2c", 0, 0.5, 0.25], ["Zn", "2b", 0, 0, 0.5], ["Ge", "2d", 0, 0.5, 0.75], ["S", "8g", 0.2423, 0.2501, 0.8729]], "relaxed_in": "r²SCAN", "starting_structure": "a calculated one from the Materials Cloud three-dimensional crystals database, as copied in the data set Massive Atomic Diversity"}, "ground_state": {"method": "r²SCAN", "program": "our DFT code", "energy_above_hull_meV_per_atom": 0, "magnetic_order": "none"}, "notes_on_the_results": {"notes": ["Aligned by the mean electrostatic potential, HSE06's valence-band top lies 0.68 eV below r²SCAN's, and its conduction-band bottom 0.18 eV above r²SCAN's, whose gap is 1.04 eV with the supercell's settings. Unless it is said below, a deep level stays put while those edges move, so its depth changes by that edge's shift.", "The level (+1/−1) takes more than one electron at once (negative U), and there the charge 0 lies 0.43 eV higher.", "At a charge of +1, it has 1 S at 1.39 Å. At a charge of −1, it has 1 S at 1.37 Å, and one S atom has moved 0.8 Å towards it.", "The following capture's numbers are only for information, and aren't settled, since its level may in truth be shallow. At a charge of 0 the defect can capture an electron from the conduction-band bottom, which frees 1.13 eV. The atoms then rearrange, by 9.6 amu^½ Å in mass-weighted distance, and give 1.34 eV to phonons, which is more than that, so it gives off no light. Of that relaxation, 0.14 eV is the correction for the cell's size, mostly for the ions' polarisation beyond it. The motion and its forces are only those within the cell. An atom moves by 1.5 Å or more, so that distance is too long if a like site lies nearer. By the forces that set off that motion, the phonons' mean energy is 17 meV, and so the Huang–Rhys factor is 79. The two states' parabolas cross 0.01 eV up, which is the classical barrier to capture without light. Any error in HSE06's gap passes into these energies. This capture is at the level (0/−1), 0.77 eV above the valence-band top and 1.13 eV below the conduction-band bottom. That isn't among the levels above, since the state at a charge of 0 misses being stable by 0.43 eV where it comes nearest. In that state, with one unpaired electron and 69% of the atoms' spin on one Ge and three S, it has 1 S at 1.38 Å.", "These further numbers aren't settled. At a charge of 0 the search for a trapped electron found one that is bound by 0.38 eV, but only 22% of it lies on its leading atom. The distortion that traps the electron costs 0.46 eV, so that its light would peak at 1.06 eV.", "H is bonded at −1 as it is at +1, so it isn't a hydride there, and the two electrons are on the host."]}, "run_times": {"this_property": ["Our DFT code, r²SCAN single point (8 atoms, 75 k-points): 6 s on 4 vCPUs (AMD EPYC).", "Our DFT code, HSE06 single point with band energies (8 atoms, 5×5×5 k-mesh, bands at 1 k-point): 59 s on 16 vCPUs (AMD EPYC).", "Our DFT code, r²SCAN single point with band energies (8 atoms, 128 k-points, bands at 4 k-points): 8 s on 4 vCPUs (AMD EPYC).", "Our DFT code, r²SCAN DFPT Γ-point phonons, permittivity and Born charges with their ground state (8 atoms, 144 k-points, 9×9×9 k-mesh for the density and further k-points of its own for the field's response): 57 s on 16 vCPUs (AMD EPYC).", "pydefect, finite-size charge corrections, 17 runs: 2 to 3 s each on 4 vCPUs, summing to 39 s.", "Its runs, timed or not, include those on the perfect crystal, and any on an element, but not those behind its hull of competing phases."]}}